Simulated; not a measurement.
{"formula": "Ag2OF2", "space_group": "C2/m", "property": "refractive index and optical absorption", "method": {"name": "r²SCAN by independent particles, moved to HSE06's gap, without excitons, local fields, phonons or spin–orbit coupling", "program": "dft", "known_error": "We have no test on magnets, and in our tests on 54 other crystals with direct gaps over 1.2 eV, it missed the refractive index measured below the gap by 3% on average."}, "notes": ["The onsets share the error of HSE06's gap. We have no test on such magnets, and in our tests on 44 magnetic insulators of 3d metals HSE06 missed the measured gap by 0.7 eV on average.", "The remaining notes are on the crystal's structure and ground state.", "Where the moments lie on non-metals, the gap in r²SCAN can be far narrower than a hybrid functional's.", "r²SCAN can choose the wrong magnetic order, or give one to a crystal that really has none."], "caution": "Some of these results are doubtful; see the notes after them.", "values": {"refractive_index_at_long_wavelengths": 2.09, "electronic_permittivity": 4.35, "refractive_index_at_589_nm": 3.02, "refractive_index_at_589_nm_by_polarisation": {"along b": 1.96, "at 42° from c": 2.31, "at 24° from a": 4.26}, "birefringence_at_long_wavelengths": 0.519, "birefringence_at_589_nm": 2.307, "abbe_number": null, "onset_of_direct_absorption_at_1_per_μm_eV": 1.79, "onset_above_band_gap_eV": 0.21, "onset_of_direct_absorption_at_10_per_μm_eV": 2.12, "direct_absorption_at_589_nm_per_μm": 8.2, "efficiency_of_an_ideal_solar_cell_0.5_μm_thick_by_direct_absorption_percent": 24.6}, "structure": {"cell": {"a": 14.534, "b": 3.359, "c": 6.675, "beta": 107.65}, "sites": [["Ag", "4i", 0.1457, 0, 0.3418], ["Ag", "4i", 0.1722, 0, 0.864], ["O", "4i", 0.0021, 0, 0.5951], ["F", "4i", 0.3143, 0, 0.3796], ["F", "4i", 0.3621, 0, 0.9173]], "relaxed_in": "r²SCAN", "starting_structure": "a calculated one from the Alexandria database"}, "ground_state": {"method": "r²SCAN", "program": "dft", "energy_above_hull_meV_per_atom": 63, "magnetic_order": "antiferromagnetic"}, "notes_on_the_results": {"notes": ["Every transition is moved up by 1.05 eV, which makes the least direct gap 1.58 eV, as in HSE06. That is also its band gap.", "The transition across r²SCAN's least direct gap is forbidden or nearly so: its Kane energy 2|p|²/m is under 0.01 eV. No transition at that point up to 3.0 eV higher has a mean Kane energy of 1 eV.", "Some polarisation reaches 1 per μm at 1.73 eV, and at 1.88 eV all of them do, a spread of 0.15 eV. The first polarisation lies at 10° from b and the last at 38° from a, 89° apart.", "Up to 9 eV, the mean ε₂, smoothed, has peaks of 6.1 at 2.5 eV, 2.2 at 3.8 eV, 1.6 at 6.2 eV and 2.6 at 8.1 eV.", "Light of 589 nm lies above the direct gap, so the index there is the real part of a complex one, which we haven't tested and which can change fast with the wavelength. The mean index doesn't rise from 656 nm to 486, where it is 2.63 and 2.45, so it has no Abbe number.", "Sunlight (AM1.5G) offers 26.1 mA/cm² above the band gap of 1.58 eV, of which a film 500 nm thick on a mirror, with no reflection at its front, absorbs 20.9. With only the radiative loss of a perfect absorber with that gap, a film's efficiency would be 24.6%. That is as uncertain as the absorption near the edge.", "The shift exceeds the gap that it corrects, so the strength of the absorption near the edge is uncertain. Where that absorption is strong, the index is uncertain too, even at long wavelengths. In a magnet one shift for all transitions is crude, and those within an ion's own shell, which colour many such crystals, are missing. Local fields, which are strong in a molecule or a molecular ion, would lower the index most along its bonds, and can halve the birefringence.", "The remaining notes are on the crystal's structure and ground state.", "The crystal's relaxation began in space group P-1 with 10 atoms in the primitive cell, and ended within 0.03 Å of the higher symmetry of space group C2/m."]}, "run_times": {"this_property": ["HSE06 single point with band energies (20 atoms, 3×3×3 k-mesh, bands at 8 k-points, spin-polarised): 2.1 min on 16 vCPUs (AMD EPYC).", "r²SCAN single point with independent-particle optics, 2 runs (20 atoms, 150 k-points, spin-polarised): 98 s (1 k-point for the optics, 27 empty bands) and 27 min (65 empty bands) on 16 vCPUs (AMD EPYC).", "Together these used 8.1 vCPU-hours."]}}